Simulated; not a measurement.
{"formula": "HgCr2S4", "space_group": "Fd-3m", "property": "the phonon spectrum, its stability, and the vibrational entropy and zero-point energy", "method": {"name": "harmonic phonons, starting from the crystal as relaxed in r²SCAN", "program": "dft", "settings": {"functional": "PBEsol"}, "run_in": "PBEsol", "as_run": ["The crystal was first relaxed again in that method, from 19.49 to 18.74 Å³ per atom. There it has lost its gap, so these are the phonons of another electronic state. Its largest moment there is 2.64 μB, where r²SCAN gave 2.80."], "by_quantity": ["standard entropy: PBEsol, harmonic, at 298 K, on the crystal relaxed again in that", "heat capacity: PBEsol, harmonic, at constant volume, at 298 K, on the crystal relaxed again in that", "highest phonon at Γ without LO–TO splitting: PBEsol, harmonic, on the crystal relaxed again in that"], "in_general": "Force constants come from frozen waves, after relaxing the crystal again if the functional is another, and the LO–TO splitting from Born charges. Anharmonicity is left out, so a structure that heat keeps stable can have imaginary modes. Soft modes depend strongly on the cell, and therefore on the functional. Nine in ten simple crystals' entropies lie within 6% of measured ones (76 tests; CRC Handbook; Robie and Hemingway, 1995). The DFT code gives the forces and Born charges. Our own scripts find the force constants and frequencies at the calculated wavevectors. phonopy interpolates between them, and the scripts sum over its modes."}, "notes": ["Dispersion: every mode's frequency in cm⁻¹ along three lines from Γ, in the reciprocal axes of the conventional cell, up to the wave that doubles the primitive cell. A point with * is interpolated."], "structure": {"origin_choice": 2, "cell": {"a": 10.295}, "sites": [["Hg", "8a", 0.125, 0.125, 0.125], ["Cr", "16d", 0.5, 0.5, 0.5], ["S", "32e", 0.2658, 0.2658, 0.2658]], "relaxed_in": "r²SCAN", "starting_structure": "a calculated one from the Materials Project"}, "values": {"has_no_imaginary_phonon_by_PBEsol": true, "lowest_optical_phonon_at_Γ_(negative_if_imaginary)_by_PBEsol_in_cm⁻¹": 66, "highest_phonon_at_Γ_without_the_LO_shift_by_PBEsol_in_cm⁻¹": 377, "lowest_phonon_among_the_waves_that_double_the_cell_(negative_if_imaginary)_by_PBEsol_in_cm⁻¹": 46, "most_imaginary_phonon_(negative_or_0_if_there_is_none)_by_PBEsol_in_cm⁻¹": 0, "top_of_the_phonon_spectrum_by_PBEsol_in_cm⁻¹": 377, "mean_phonon_frequency_by_PBEsol_in_cm⁻¹": 230, "ratio_of_the_lowest_phonon_gap's_upper_edge_to_its_lower_(1_if_there_is_no_gap)_by_PBEsol": 1.09, "zero-point_energy_by_PBEsol_in_meV_per_atom": 42.7, "vibrational_entropy_at_298_K_by_PBEsol_in_J/(K·mol_of_atoms)": 27.7, "harmonic_heat_capacity_at_298_K_by_PBEsol_in_J/(K·mol_of_atoms)": 22.2}, "notes_on_the_results": {"notes": ["Harmonic phonons with PBEsol, by frozen waves at 3 distinct wavevectors, interpolated by phonopy from a superlattice that is at least 14 Å across. The crystal was first relaxed again in that method, from 19.49 to 18.74 Å³ per atom. There it has lost its gap, so these are the phonons of another electronic state. Its largest moment there is 2.64 μB, where r²SCAN gave 2.80. The electrons are smeared by 0.15 eV, which weakens any anomaly that comes from the Fermi surface.", "Structure in PBEsol: {\"group\": \"Fd-3m\", \"origin\": 2, \"cell\": {\"a\": 10.162}, \"sites\": [[\"Hg\", \"8a\", 0.125, 0.125, 0.125], [\"Cr\", \"16d\", 0.5, 0.5, 0.5], [\"S\", \"32e\", 0.2666, 0.2666, 0.2666]]} Neighbours: Hg has 4 S at 2.49 Å [HgS₄ tetrahedron]. Cr has 6 S at 2.38 Å [CrS₆ octahedron, angles 82 to 98°]. S has 3 Cr at 2.38 Å and 1 Hg at 2.49 Å. The shortest Cr–Cr distance is 3.59 Å.", "Stability: no mode is imaginary at the wavevectors that were calculated, and the interpolation finds none between them, though it can miss a weak instability to a uniform strain.", "At Γ the optical modes are at 66 (×3), 76 (×3), 125 (×3), 200 (×2), 229 (×3), 236 (×3), 253 (×2), 267 (×3), 295 (×3), 296 (×2), 301, 321 (×3), 331 (×3), 355 (×3), 372 and 377 cm⁻¹. No mode elsewhere is higher.", "On the zone's boundary, where a wave doubles the cell, the lowest mode at each point is 46 cm⁻¹ at L and 49 cm⁻¹ at X. The softest has 72% of its kinetic energy on Hg, 16% on S and 12% on Cr, and moves the atoms mostly across the wavevector. Hg moves furthest.", "Branches, with each element's share of their kinetic energy: 6 from 0 to 69 cm⁻¹ (87% Hg); 36 from 76 to 377 cm⁻¹ (65% S, 32% Cr). The gap between them is 7 cm⁻¹ wide, and the frequency of its upper edge is 1.09 times that of its lower edge.", "The mean frequency is 230 cm⁻¹. By element it is 70 for Hg, 231 for Cr and 269 for S. At 298 K the root-mean-square displacement along one axis is 0.106 Å for Hg, 0.081 Å for Cr and 0.086 Å for S.", "The zero-point energy is 42.7 meV per atom, and the vibrational free energy, with it, is 1 meV per atom at 298 K, −114 at 600 K and −325 at 1000 K. At 298 K the entropy is 27.7 and the heat capacity at constant volume 22.2 J/(K·mol of atoms), which is 89% of 3R. These leave out anharmonicity, thermal expansion, the electrons' part and the spins' part.", "Along (ζ, 0, 0), ζ = 0: 0 (×3), 66 (×3), 76 (×3), 125 (×3), 200 (×2), 229 (×3), 236 (×3), 253 (×2), 267 (×3), 295 (×3), 296 (×2), 301, 321 (×3), 331 (×3), 355 (×3), 372, 377; ζ = 1/2*: 38 (×2), 61, 62 (×2), 66, 90 (×2), 99, 131 (×2), 136, 186, 189, 200 (×2), 227, 244, 250, 254, 255 (×2), 261, 275 (×2), 292, 292 (×2), 293, 295, 308, 320 (×2), 325, 331 (×2), 341, 352 (×2), 354, 366, 375; ζ = 1: 49 (×2), 59 (×2), 68 (×2), 104 (×2), 158 (×4), 160 (×2), 164 (×2), 226 (×2), 252 (×2), 270 (×2), 277 (×2), 279 (×2), 292 (×2), 293 (×2), 317 (×2), 325 (×2), 330 (×2), 346 (×2), 351 (×2), 364 (×2).", "Along (ζ, ζ, 0), ζ = 0: as above; ζ = 1/2*: 44, 50, 55, 60, 65, 65, 88, 106, 127, 127, 134, 158, 162, 182, 200, 202, 207, 236, 249, 253, 259, 267, 272, 272, 282, 288, 289, 290, 295, 295, 313, 316, 319, 327, 336, 336, 338, 341, 351, 360, 365, 373; ζ = 1: 49 (×2), 59 (×2), 68 (×2), 104 (×2), 158 (×4), 160 (×2), 164 (×2), 226 (×2), 252 (×2), 270 (×2), 277 (×2), 279 (×2), 292 (×2), 293 (×2), 317 (×2), 325 (×2), 330 (×2), 346 (×2), 351 (×2), 364 (×2).", "Along (ζ, ζ, ζ), ζ = 0: as above; ζ = 1/4*: 30 (×2), 57, 61 (×2), 66, 82 (×2), 103, 120, 135 (×2), 188 (×2), 214, 215 (×2), 241, 249 (×2), 258 (×2), 261, 273 (×2), 292, 292 (×2), 295 (×2), 303, 319 (×2), 326, 332 (×2), 340, 350 (×2), 358, 369, 377; ζ = 1/2: 46 (×2), 55 (×2), 64, 69, 89 (×2), 115, 150 (×2), 164, 168 (×2), 170, 211 (×2), 247, 253 (×2), 256, 268 (×2), 275 (×2), 287, 290 (×2), 295 (×2), 315, 317 (×2), 323, 334 (×2), 345 (×2), 348, 357, 372, 374."]}, "run_times": {"this_calculation": ["PBEsol single point, 3 runs (14 atoms, spin-polarised): from 12 s (4×4×4 k-mesh) to 25 s (8×8×8 k-mesh) on 4 vCPUs (Intel Xeon), summing to 54 s.", "PBEsol single point, 14 runs (spin-polarised): from 38 s (14 atoms, 8×8×8 k-mesh) to 5.8 min (28 atoms, 256 k-points) on 16 vCPUs, summing to 32 min.", "PBEsol relaxation (14 atoms, 5×5×5 k-mesh, spin-polarised, 5 steps): 7 s on 16 vCPUs (Intel Xeon).", "phonopy, phonon spectrum and thermal properties from given force constants (14 atoms): 2 s on 4 vCPUs (AMD EPYC).", "phonopy, phonon dispersion from given force constants (14 atoms): 2 s on 4 vCPUs (AMD EPYC).", "Together these used 8.6 vCPU-hours."]}}